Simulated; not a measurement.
{"material": "amorphous Sc₂O₃ on GaAs", "family": "amorphous insulators on silicon, germanium and other cubic channels", "design": {"channel": "GaAs", "host": "Sc", "guest": "Sc", "share": 0.3, "nitrogen": 0}, "what": "one periodic stack of amorphous Sc₂O₃ and GaAs(001), with two interfaces", "formula": "Ga48Sc54As40O93", "method": "A stack is periodic, with two abrupt interfaces on GaAs(001), and has no native oxide, interlayer, hydrogen or fixed charge. Both of the channel's faces end in Ga. The insulator has just enough extra anions to take the electrons of the faces' cut bonds. The insulator was melted and quenched between the faces by the learned potential PET-MAD, with every mass set to 25 u, under restraints that keep the channel whole, its back bonds free of anions, the anions apart and the film unpolarised. Then r²SCAN relaxed it for up to about eight steps at one k-point, with the channel's inner planes held, and lined up the two sides by the potentials at their atoms. The insulator's edges are medians over 6 cells of the glass alone, which PET-MAD quenched and r²SCAN relaxed. They are from PBE0 with 1/ε∞ of exact exchange, in one snapshot of PET-MAD's zero-point and 300 K vibrations. The channel's edges are HSE06's at r²SCAN's lattice, with the valence edge raised as spin–orbit coupling raises r²SCAN's. The code is our DFT code, but for the channel's lattice and spin–orbit shift and the glass's ε∞, which are VASP's.", "check_against_measurements": {"summary": "This method failed its check, against internal photoemission from one group on 12 channels and photoemission from seven groups on silicon. Between channels, a change in the insulator's conduction edge over the channel's valence edge was 0.68 eV off (root mean square), where 0.5 was allowed and predicting no change gives 0.70. A change of insulator was 0.69 eV off for electrons, against 0.64, and 0.87 for holes, against 0.92. Without silica, both were about twice as far off as predicting no change. Against internal photoemission, the conduction edges of insulators other than silica lay 0.5 eV too low on silicon, on average, and 0.5 eV too high on germanium. Barriers for holes were 0.7 eV too high on average, and Al₂O₃'s and HfO₂'s on silicon 0.9 to 2.3 eV too high. Nine of the alloy channels weren't compared, SiGe among them. The channel's gap, which the barrier for electrons subtracts, is unchecked, as are the density, the permittivity and the bonds.", "properties": {}}, "caveats": ["The potential feels no long-range field, and it sets where the ions near the interface end up, and so the interface's dipole. Melting eight pairs again in r²SCAN moved their mean barriers by up to 0.7 eV, and the standard errors leave that out.", "A stack has a gap if r²SCAN gives it over 0.3 eV at its one k-point. The others are averaged in, and the mean is unsound if they are the majority.", "By our own rule, a cell is partly crystallised if its cations' strongest Bragg peak is over half a perfect crystal's. Glassy ones have 0.15 to 0.4 of it, and some lie between.", "The hybrid's gaps of these glasses can miss those of real films by about 2 eV either way. Silica's is 9.9 eV against a measured 8.9 (Afanas'ev and Stesmans, 2000)."], "this_stack": {"electron_barrier_ev": 2.185, "hole_barrier_ev": 2.36, "r2scan_gap_at_one_k_point_ev": 1.699}, "mean_of_all_stacks": {"electron_barrier_ev": 1.903, "hole_barrier_ev": 2.642, "percent_with_a_gap": 100.0}, "partly_crystallised": false, "strongest_bragg_peak_of_the_cations": 0.314, "mean_atom_of_the_channel_faces": {"bonds_to_insulator_anions": 1.938, "bonds_to_insulator_cations": 0.188, "bonds_along_the_face": 0.0, "share_with_under_four_bonds": 0.062}, "largest_force_left_ev_angstrom": 0.085, "quench_ps": 14.4, "structure_from_learned_potential": {"lattice_angstrom": [[11.336, 0.0, 0.0], [0.0, 11.336, 0.0], [0.0, 0.0, 32.235]], "sites_fractional": [["Ga", 0.9735, 0.0147, 0.4427], ["Ga", 0.2694, 0.2779, 0.4486], ["Ga", 0.9843, 0.4919, 0.4443], ["Ga", 0.2754, 0.7737, 0.4375], ["Ga", 0.4826, 0.0031, 0.4443], ["Ga", 0.7683, 0.2794, 0.4317], ["Ga", 0.4736, 0.4938, 0.441], ["Ga", 0.7764, 0.7811, 0.4404], ["As", 0.1245, 0.3767, 0.4002], ["As", 0.3744, 0.1395, 0.3996], ["As", 0.1203, 0.8872, 0.4017], ["As", 0.3769, 0.6317, 0.3936], ["As", 0.6148, 0.3831, 0.396], ["As", 0.8769, 0.135, 0.3909], ["As", 0.6252, 0.8861, 0.3999], ["As", 0.8779, 0.6307, 0.3988], ["Ga", 0.0081, 0.2562, 0.3509], ["Ga", 0.2496, 0.006, 0.3548], ["Ga", 0.0047, 0.7549, 0.3537], ["Ga", 0.2484, 0.5003, 0.353], ["Ga", 0.5011, 0.2504, 0.3517], ["Ga", 0.749, 0.0014, 0.3517], ["Ga", 0.5066, 0.7565, 0.3524], ["Ga", 0.7491, 0.5051, 0.3529], ["As", 0.125, 0.125, 0.3077], ["As", 0.375, 0.375, 0.3077], ["As", 0.125, 0.625, 0.3077], ["As", 0.375, 0.875, 0.3077], ["As", 0.625, 0.125, 0.3077], ["As", 0.875, 0.375, 0.3077], ["As", 0.625, 0.625, 0.3077], ["As", 0.875, 0.875, 0.3077], ["Ga", 0.0, 0.0, 0.2638], ["Ga", 0.25, 0.25, 0.2638], ["Ga", 0.0, 0.5, 0.2638], ["Ga", 0.25, 0.75, 0.2638], ["Ga", 0.5, 0.0, 0.2638], ["Ga", 0.75, 0.25, 0.2638], ["Ga", 0.5, 0.5, 0.2638], ["Ga", 0.75, 0.75, 0.2638], ["As", 0.125, 0.375, 0.2198], ["As", 0.375, 0.125, 0.2198], ["As", 0.125, 0.875, 0.2198], ["As", 0.375, 0.625, 0.2198], ["As", 0.625, 0.375, 0.2198], ["As", 0.875, 0.125, 0.2198], ["As", 0.625, 0.875, 0.2198], ["As", 0.875, 0.625, 0.2198], ["Ga", 0.0, 0.25, 0.1758], ["Ga", 0.25, 0.0, 0.1758], ["Ga", 0.0, 0.75, 0.1758], ["Ga", 0.25, 0.5, 0.1758], ["Ga", 0.5, 0.25, 0.1758], ["Ga", 0.75, 0.0, 0.1758], ["Ga", 0.5, 0.75, 0.1758], ["Ga", 0.75, 0.5, 0.1758], ["As", 0.125, 0.125, 0.1319], ["As", 0.375, 0.375, 0.1319], ["As", 0.125, 0.625, 0.1319], ["As", 0.375, 0.875, 0.1319], ["As", 0.625, 0.125, 0.1319], ["As", 0.875, 0.375, 0.1319], ["As", 0.625, 0.625, 0.1319], ["As", 0.875, 0.875, 0.1319], ["Ga", 0.0075, 0.9922, 0.086], ["Ga", 0.2471, 0.2486, 0.0905], ["Ga", 0.0011, 0.4964, 0.086], ["Ga", 0.2521, 0.7497, 0.086], ["Ga", 0.5034, 0.0008, 0.0898], ["Ga", 0.7471, 0.2517, 0.09], ["Ga", 0.5061, 0.5024, 0.087], ["Ga", 0.7563, 0.7436, 0.0867], ["As", 0.134, 0.367, 0.043], ["As", 0.368, 0.1208, 0.0496], ["As", 0.1326, 0.869, 0.035], ["As", 0.391, 0.6364, 0.0427], ["As", 0.6271, 0.3693, 0.0432], ["As", 0.8788, 0.1326, 0.0463], ["As", 0.6289, 0.8786, 0.0459], ["As", 0.8748, 0.6143, 0.0387], ["Ga", 0.9879, 0.2584, 0.9994], ["Ga", 0.2834, 0.9928, 0.9963], ["Ga", 0.0466, 0.6937, 0.9975], ["Ga", 0.2844, 0.488, 0.0048], ["Ga", 0.4662, 0.2632, 0.0075], ["Ga", 0.7648, 0.9972, 0.0069], ["Ga", 0.4909, 0.7859, 0.9966], ["Ga", 0.7648, 0.4602, 0.9929], ["Sc", 0.1245, 0.8423, 0.6941], ["O", 0.3363, 0.2371, 0.694], ["O", 0.6873, 0.4343, 0.9418], ["Sc", 0.3021, 0.553, 0.7935], ["Sc", 0.3941, 0.1563, 0.636], ["Sc", 0.1829, 0.3647, 0.6852], ["O", 0.1204, 0.1082, 0.7913], ["Sc", 0.4305, 0.3178, 0.7394], ["Sc", 0.9284, 0.6782, 0.8887], ["O", 0.888, 0.1557, 0.6477], ["Sc", 0.7442, 0.7652, 0.659], ["Sc", 0.2315, 0.1268, 0.7384], ["O", 0.5269, 0.6099, 0.7203], ["O", 0.8738, 0.1847, 0.7764], ["Sc", 0.8398, 0.5159, 0.7956], ["O", 0.5587, 0.3596, 0.6244], ["Sc", 0.8139, 0.8815, 0.5236], ["O", 0.1545, 0.607, 0.8255], ["Sc", 0.6646, 0.1099, 0.862], ["O", 0.9006, 0.6786, 0.8138], ["Sc", 0.6831, 0.5145, 0.7171], ["O", 0.0384, 0.2815, 0.5517], ["Sc", 0.9539, 0.0756, 0.8114], ["Sc", 0.8585, 0.7774, 0.7529], ["O", 0.87, 0.9051, 0.4643], ["Sc", 0.3876, 0.1372, 0.5361], ["Sc", 0.903, 0.2556, 0.5087], ["O", 0.0573, 0.0958, 0.8743], ["O", 0.0483, 0.546, 0.4945], ["O", 0.3556, 0.1886, 0.7784], ["O", 0.9108, 0.3893, 0.972], ["Sc", 0.4779, 0.7122, 0.5975], ["Sc", 0.6099, 0.976, 0.6049], ["O", 0.4045, 0.907, 0.974], ["O", 0.0011, 0.9674, 0.6785], ["Sc", 0.9998, 0.612, 0.6975], ["O", 0.5195, 0.2619, 0.5408], ["O", 0.2341, 0.9497, 0.727], ["Sc", 0.6464, 0.968, 0.7572], ["Sc", 0.352, 0.6026, 0.6994], ["O", 0.992, 0.4052, 0.803], ["O", 0.3134, 0.7802, 0.5782], ["O", 0.5162, 0.195, 0.9592], ["O", 0.5084, 0.0614, 0.497], ["O", 0.8792, 0.3757, 0.4619], ["O", 0.7912, 0.5596, 0.5609], ["Sc", 0.9695, 0.8734, 0.6156], ["O", 0.1401, 0.8276, 0.629], ["O", 0.4305, 0.0258, 0.5894], ["Sc", 0.6937, 0.4908, 0.6101], ["O", 0.2503, 0.21, 0.5001], ["O", 0.7537, 0.8701, 0.7121], ["O", 0.0454, 0.4474, 0.712], ["O", 0.1614, 0.5733, 0.9806], ["Sc", 0.9729, 0.3179, 0.7492], ["O", 0.9973, 0.1013, 0.4918], ["Sc", 0.4528, 0.3915, 0.5749], ["Sc", 0.4396, 0.0847, 0.9181], ["O", 0.3937, 0.3902, 0.9775], ["Sc", 0.1746, 0.3908, 0.5895], ["O", 0.9324, 0.7968, 0.5587], ["Sc", 0.1102, 0.4432, 0.8458], ["Sc", 0.3691, 0.8366, 0.5209], ["O", 0.3141, 0.6963, 0.7526], ["O", 0.7512, 0.7367, 0.4956], ["O", 0.9364, 0.912, 0.791], ["O", 0.5913, 0.8148, 0.6276], ["O", 0.5266, 0.2096, 0.8808], ["O", 0.2982, 0.4804, 0.5535], ["Sc", 0.5753, 0.4827, 0.8283], ["O", 0.9581, 0.4963, 0.888], ["O", 0.8044, 0.3887, 0.7488], ["O", 0.9245, 0.7328, 0.655], ["O", 0.0839, 0.2934, 0.6335], ["O", 0.0704, 0.0337, 0.5914], ["O", 0.7447, 0.4433, 0.8463], ["Sc", 0.8276, 0.0222, 0.6811], ["O", 0.7057, 0.1125, 0.718], ["O", 0.7956, 0.2135, 0.897], ["O", 0.0175, 0.1662, 0.9538], ["O", 0.5492, 0.5547, 0.5771], ["O", 0.599, 0.3363, 0.7138], ["O", 0.2572, 0.9955, 0.5364], ["Sc", 0.2329, 0.5381, 0.5018], ["O", 0.5786, 0.1122, 0.6435], ["O", 0.7938, 0.3695, 0.6387], ["O", 0.5231, 0.7678, 0.5378], ["O", 0.6975, 0.5927, 0.6591], ["Sc", 0.8257, 0.8472, 0.8366], ["O", 0.5758, 0.9825, 0.8957], ["O", 0.4576, 0.6143, 0.814], ["O", 0.2428, 0.4689, 0.6408], ["O", 0.797, 0.9739, 0.9527], ["Sc", 0.8099, 0.3879, 0.8979], ["O", 0.2713, 0.0942, 0.9519], ["Sc", 0.662, 0.2593, 0.6605], ["O", 0.0061, 0.8151, 0.8651], ["O", 0.8255, 0.0126, 0.86], ["Sc", 0.0481, 0.4824, 0.9425], ["O", 0.3323, 0.4277, 0.4633], ["Sc", 0.0754, 0.7648, 0.8104], ["Sc", 0.9097, 0.2788, 0.6057], ["Sc", 0.326, 0.8608, 0.7675], ["Sc", 0.7028, 0.2397, 0.7618], ["O", 0.531, 0.3409, 0.7952], ["Sc", 0.655, 0.1561, 0.526], ["Sc", 0.1208, 0.1188, 0.5348], ["O", 0.7513, 0.187, 0.478], ["Sc", 0.5527, 0.7021, 0.7716], ["Sc", 0.0769, 0.1191, 0.6517], ["O", 0.2669, 0.3948, 0.8238], ["Sc", 0.2001, 0.0414, 0.8384], ["O", 0.3808, 0.883, 0.4589], ["O", 0.3151, 0.4542, 0.7352], ["O", 0.7974, 0.2423, 0.5573], ["O", 0.0969, 0.2126, 0.7126], ["O", 0.7029, 0.996, 0.5509], ["Sc", 0.634, 0.6277, 0.5249], ["O", 0.5975, 0.7458, 0.9582], ["O", 0.0361, 0.7511, 0.7413], ["Sc", 0.2124, 0.6553, 0.6197], ["O", 0.0795, 0.5604, 0.5847], ["Sc", 0.6748, 0.8569, 0.9236], ["O", 0.2491, 0.0586, 0.6474], ["O", 0.6475, 0.0993, 0.8009], ["O", 0.4968, 0.8805, 0.7606], ["O", 0.1433, 0.3668, 0.909], ["O", 0.7941, 0.9261, 0.6302], ["O", 0.2259, 0.8783, 0.8184], ["O", 0.706, 0.8236, 0.7909], ["Sc", 0.9037, 0.0831, 0.912], ["O", 0.8404, 0.6152, 0.7299], ["O", 0.982, 0.6609, 0.9466], ["O", 0.4695, 0.4251, 0.8751], ["O", 0.3054, 0.1444, 0.8734], ["Sc", 0.2462, 0.9458, 0.5978], ["Sc", 0.3989, 0.2765, 0.8354], ["Sc", 0.9533, 0.6169, 0.5476], ["O", 0.7711, 0.756, 0.8876], ["Sc", 0.5233, 0.3568, 0.9255], ["O", 0.6705, 0.5686, 0.7818], ["O", 0.3788, 0.6599, 0.6435], ["O", 0.1701, 0.6641, 0.6823], ["Sc", 0.1631, 0.1914, 0.9162], ["O", 0.5599, 0.5339, 0.4846], ["O", 0.268, 0.7061, 0.4912], ["O", 0.324, 0.2572, 0.5894]]}, "structure_after_r2scan": {"lattice_angstrom": [[11.336, 0.0, 0.0], [0.0, 11.336, 0.0], [0.0, 0.0, 32.235]], "sites_fractional": [["Ga", 0.9676, 0.0054, 0.4418], ["Ga", 0.2666, 0.2697, 0.4471], ["Ga", 0.9781, 0.4839, 0.4432], ["Ga", 0.2713, 0.7663, 0.4357], ["Ga", 0.4776, 0.9936, 0.4433], ["Ga", 0.7627, 0.2709, 0.4304], ["Ga", 0.4695, 0.4874, 0.4394], ["Ga", 0.7697, 0.7718, 0.4401], ["As", 0.122, 0.3727, 0.3995], ["As", 0.3729, 0.1336, 0.3985], ["As", 0.1176, 0.8832, 0.401], ["As", 0.375, 0.6273, 0.3922], ["As", 0.6122, 0.3786, 0.3949], ["As", 0.8744, 0.1295, 0.39], ["As", 0.6224, 0.8809, 0.3993], ["As", 0.8744, 0.6258, 0.3982], ["Ga", 0.0054, 0.2534, 0.3509], ["Ga", 0.2475, 0.003, 0.3545], ["Ga", 0.002, 0.7521, 0.3538], ["Ga", 0.2458, 0.4972, 0.3527], ["Ga", 0.4984, 0.2469, 0.3513], ["Ga", 0.7461, 0.9977, 0.3516], ["Ga", 0.5047, 0.754, 0.3521], ["Ga", 0.7469, 0.5019, 0.3528], ["As", 0.125, 0.125, 0.3077], ["As", 0.375, 0.375, 0.3077], ["As", 0.125, 0.625, 0.3077], ["As", 0.375, 0.875, 0.3077], ["As", 0.625, 0.125, 0.3077], ["As", 0.875, 0.375, 0.3077], ["As", 0.625, 0.625, 0.3077], ["As", 0.875, 0.875, 0.3077], ["Ga", 0.0, 0.0, 0.2638], ["Ga", 0.25, 0.25, 0.2638], ["Ga", 0.0, 0.5, 0.2638], ["Ga", 0.25, 0.75, 0.2638], ["Ga", 0.5, 0.0, 0.2638], ["Ga", 0.75, 0.25, 0.2638], ["Ga", 0.5, 0.5, 0.2638], ["Ga", 0.75, 0.75, 0.2638], ["As", 0.125, 0.375, 0.2198], ["As", 0.375, 0.125, 0.2198], ["As", 0.125, 0.875, 0.2198], ["As", 0.375, 0.625, 0.2198], ["As", 0.625, 0.375, 0.2198], ["As", 0.875, 0.125, 0.2198], ["As", 0.625, 0.875, 0.2198], ["As", 0.875, 0.625, 0.2198], ["Ga", 0.0, 0.25, 0.1758], ["Ga", 0.25, 0.0, 0.1758], ["Ga", 0.0, 0.75, 0.1758], ["Ga", 0.25, 0.5, 0.1758], ["Ga", 0.5, 0.25, 0.1758], ["Ga", 0.75, 0.0, 0.1758], ["Ga", 0.5, 0.75, 0.1758], ["Ga", 0.75, 0.5, 0.1758], ["As", 0.125, 0.125, 0.1319], ["As", 0.375, 0.375, 0.1319], ["As", 0.125, 0.625, 0.1319], ["As", 0.375, 0.875, 0.1319], ["As", 0.625, 0.125, 0.1319], ["As", 0.875, 0.375, 0.1319], ["As", 0.625, 0.625, 0.1319], ["As", 0.875, 0.875, 0.1319], ["Ga", 0.0073, 0.9916, 0.0856], ["Ga", 0.2467, 0.2481, 0.09], ["Ga", 0.0003, 0.4954, 0.0854], ["Ga", 0.2511, 0.7497, 0.0857], ["Ga", 0.5034, 0.0004, 0.0897], ["Ga", 0.7469, 0.2515, 0.0894], ["Ga", 0.5049, 0.5033, 0.0869], ["Ga", 0.7565, 0.7432, 0.0861], ["As", 0.1302, 0.3636, 0.0418], ["As", 0.3662, 0.1179, 0.0494], ["As", 0.1297, 0.8662, 0.0343], ["As", 0.3878, 0.635, 0.0423], ["As", 0.6243, 0.3688, 0.043], ["As", 0.8767, 0.1299, 0.0455], ["As", 0.626, 0.876, 0.0452], ["As", 0.8728, 0.6113, 0.0376], ["Ga", 0.9834, 0.2532, 0.9971], ["Ga", 0.2794, 0.9908, 0.996], ["Ga", 0.045, 0.6887, 0.996], ["Ga", 0.2802, 0.4857, 0.0043], ["Ga", 0.4632, 0.2614, 0.0077], ["Ga", 0.7612, 0.9955, 0.0057], ["Ga", 0.4857, 0.7847, 0.9957], ["Ga", 0.7615, 0.456, 0.9916], ["Sc", 0.113, 0.8286, 0.6933], ["O", 0.3255, 0.2239, 0.6953], ["O", 0.6827, 0.428, 0.9408], ["Sc", 0.2904, 0.5484, 0.7935], ["Sc", 0.3838, 0.1425, 0.6342], ["Sc", 0.1673, 0.3526, 0.6826], ["O", 0.0961, 0.1161, 0.7846], ["Sc", 0.4153, 0.3079, 0.741], ["Sc", 0.9185, 0.671, 0.8882], ["O", 0.8778, 0.1367, 0.6434], ["Sc", 0.7306, 0.7502, 0.6591], ["Sc", 0.2161, 0.1148, 0.7343], ["O", 0.517, 0.6081, 0.7195], ["O", 0.8581, 0.1765, 0.7775], ["Sc", 0.8296, 0.5058, 0.7948], ["O", 0.5377, 0.3418, 0.6249], ["Sc", 0.8079, 0.8741, 0.5225], ["O", 0.1432, 0.604, 0.8246], ["Sc", 0.6556, 0.1036, 0.8617], ["O", 0.8879, 0.6709, 0.8124], ["Sc", 0.6694, 0.5038, 0.717], ["O", 0.0297, 0.2692, 0.5493], ["Sc", 0.9447, 0.0666, 0.8115], ["Sc", 0.8472, 0.7666, 0.7532], ["O", 0.8651, 0.8941, 0.4623], ["Sc", 0.3784, 0.1252, 0.5347], ["Sc", 0.8948, 0.245, 0.5073], ["O", 0.0507, 0.0981, 0.8693], ["O", 0.0383, 0.5372, 0.4936], ["O", 0.3276, 0.1606, 0.7839], ["O", 0.9058, 0.3842, 0.9701], ["Sc", 0.4641, 0.6964, 0.5965], ["Sc", 0.5996, 0.9604, 0.6033], ["O", 0.402, 0.9082, 0.9728], ["O", 0.9889, 0.9529, 0.6762], ["Sc", 0.9866, 0.5997, 0.6976], ["O", 0.5086, 0.2519, 0.5403], ["O", 0.2238, 0.9381, 0.7239], ["Sc", 0.6365, 0.9596, 0.7567], ["Sc", 0.3416, 0.5968, 0.7002], ["O", 0.9826, 0.3988, 0.8017], ["O", 0.2999, 0.7646, 0.5765], ["O", 0.5124, 0.1912, 0.9597], ["O", 0.5015, 0.0559, 0.4949], ["O", 0.8759, 0.3647, 0.4593], ["O", 0.7777, 0.5461, 0.5608], ["Sc", 0.9568, 0.8563, 0.6153], ["O", 0.1288, 0.8131, 0.6283], ["O", 0.4203, 0.0121, 0.5875], ["Sc", 0.6769, 0.4741, 0.6096], ["O", 0.2429, 0.196, 0.4971], ["O", 0.7432, 0.8604, 0.7114], ["O", 0.0321, 0.4333, 0.7106], ["O", 0.1597, 0.5715, 0.9784], ["Sc", 0.9636, 0.3026, 0.7497], ["O", 0.988, 0.0891, 0.4912], ["Sc", 0.4359, 0.3774, 0.5749], ["Sc", 0.4324, 0.0799, 0.9196], ["O", 0.3905, 0.388, 0.9772], ["Sc", 0.1586, 0.3773, 0.5866], ["O", 0.9213, 0.7837, 0.5576], ["Sc", 0.0993, 0.4388, 0.8451], ["Sc", 0.3576, 0.824, 0.5202], ["O", 0.2991, 0.6924, 0.7526], ["O", 0.742, 0.7297, 0.4951], ["O", 0.9265, 0.9021, 0.7901], ["O", 0.5806, 0.7982, 0.6255], ["O", 0.5203, 0.2052, 0.8815], ["O", 0.2846, 0.4645, 0.5506], ["Sc", 0.5654, 0.4752, 0.8283], ["O", 0.951, 0.49, 0.887], ["O", 0.7943, 0.3786, 0.7478], ["O", 0.9114, 0.7155, 0.6532], ["O", 0.0685, 0.2815, 0.6308], ["O", 0.0619, 0.0183, 0.5889], ["O", 0.7351, 0.4341, 0.8455], ["Sc", 0.8159, 0.0088, 0.6794], ["O", 0.6964, 0.1068, 0.7161], ["O", 0.7889, 0.2062, 0.8951], ["O", 0.009, 0.1601, 0.9515], ["O", 0.5349, 0.5384, 0.5753], ["O", 0.5815, 0.328, 0.7148], ["O", 0.2484, 0.982, 0.5347], ["Sc", 0.2229, 0.5275, 0.4996], ["O", 0.5668, 0.0963, 0.6422], ["O", 0.7737, 0.3501, 0.6382], ["O", 0.5111, 0.7548, 0.5372], ["O", 0.6835, 0.5768, 0.658], ["Sc", 0.8146, 0.8383, 0.8363], ["O", 0.5684, 0.978, 0.896], ["O", 0.4478, 0.6061, 0.8133], ["O", 0.2307, 0.4524, 0.6374], ["O", 0.7916, 0.9691, 0.9516], ["Sc", 0.805, 0.3798, 0.8971], ["O", 0.2644, 0.0913, 0.9517], ["Sc", 0.6433, 0.2447, 0.662], ["O", 0.993, 0.8082, 0.8641], ["O", 0.8152, 0.0046, 0.8589], ["Sc", 0.0444, 0.4771, 0.9416], ["O", 0.3285, 0.4203, 0.4609], ["Sc", 0.0659, 0.7658, 0.81], ["Sc", 0.8948, 0.2669, 0.6049], ["Sc", 0.3163, 0.8576, 0.7664], ["Sc", 0.6918, 0.2302, 0.7618], ["O", 0.5139, 0.3311, 0.7958], ["Sc", 0.646, 0.1481, 0.525], ["Sc", 0.1128, 0.1069, 0.5338], ["O", 0.7422, 0.1784, 0.4762], ["Sc", 0.544, 0.6954, 0.7718], ["Sc", 0.0634, 0.1057, 0.6488], ["O", 0.2571, 0.3901, 0.8228], ["Sc", 0.2067, 0.0657, 0.8275], ["O", 0.3761, 0.874, 0.4576], ["O", 0.3071, 0.4467, 0.7347], ["O", 0.7876, 0.2345, 0.5552], ["O", 0.0826, 0.2001, 0.7076], ["O", 0.6937, 0.986, 0.5492], ["Sc", 0.6255, 0.6171, 0.5248], ["O", 0.5878, 0.738, 0.9569], ["O", 0.0231, 0.7409, 0.74], ["Sc", 0.1987, 0.64, 0.6193], ["O", 0.0668, 0.5466, 0.5831], ["Sc", 0.6667, 0.8518, 0.9238], ["O", 0.2377, 0.0477, 0.6454], ["O", 0.6326, 0.0917, 0.8], ["O", 0.4876, 0.8719, 0.7587], ["O", 0.1353, 0.3607, 0.9073], ["O", 0.7812, 0.9098, 0.629], ["O", 0.2087, 0.892, 0.8142], ["O", 0.6948, 0.8155, 0.7902], ["Sc", 0.8985, 0.0762, 0.9098], ["O", 0.8258, 0.6062, 0.7284], ["O", 0.9771, 0.6547, 0.9455], ["O", 0.4606, 0.4189, 0.8754], ["O", 0.2985, 0.1458, 0.8741], ["Sc", 0.2334, 0.9321, 0.5965], ["Sc", 0.3904, 0.2753, 0.8392], ["Sc", 0.9398, 0.6048, 0.5473], ["O", 0.7615, 0.7499, 0.8875], ["Sc", 0.5184, 0.3517, 0.9263], ["O", 0.6588, 0.5575, 0.7809], ["O", 0.3649, 0.6451, 0.6428], ["O", 0.1573, 0.6485, 0.6817], ["Sc", 0.1556, 0.1839, 0.9138], ["O", 0.5618, 0.5291, 0.481], ["O", 0.2601, 0.6948, 0.4882], ["O", 0.309, 0.2396, 0.5867]]}, "definitions": "The barrier for holes is the channel's valence edge less the insulator's, and that for electrons is the insulator's conduction edge less the channel's. By our own rule, the glass's valence edge passes over one filled level for every 20 anions, which in oxides usually puts it 0.2 to 0.7 eV under the highest, and with nitrogen can put it further. Its conduction edge passes over up to as many empty levels that are spread over fewer than ten atoms.", "run_times": ["r²SCAN and HSE06 on the channel's crystal in our DFT code (8 atoms): 46 s on 16 vCPUs (Intel Xeon).", "melt, quench and vibrations of the glass with PET-MAD, 6 runs (105 atoms): 959 to 2,937 s each on 4 vCPUs (AMD EPYC, Intel Xeon).", "r²SCAN relaxation of the glass in our DFT code, 6 runs (105 atoms): 75 to 466 s each on 16 vCPUs (AMD EPYC, Intel Xeon).", "levels of the glass in our DFT code, once with HSE06 and twice with dielectric-dependent PBE0, 6 runs (105 atoms): 253 to 497 s each on 16 vCPUs (AMD EPYC).", "melt and quench of the insulator on the channel with PET-MAD, 10 runs (235 atoms): 1,271 to 2,011 s each on 16 vCPUs (AMD EPYC).", "r²SCAN relaxation of the stack in our DFT code, 10 runs (235 atoms): 211 to 607 s each on 16 vCPUs (AMD EPYC, Intel Xeon)."]}